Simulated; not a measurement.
{"formula": "CdS2O6F2", "space_group": "P-3", "property": "effective masses", "method": {"name": "r²SCAN+rVV10 without spin–orbit coupling or phonons, as the bare bands' conductivity masses, averaged over each edge's carriers at 300 K", "program": "The DFT code and BoltzTraP2 26.3.1", "known_error": "We have no test on bands as narrow as its holes', whose masses depend strongly on the functional, and whose real carriers often hop as small polarons, while in our tests the electrons' masses of 12 semiconductors were 8% off HSE06's."}, "notes": ["A carrier's mass is the harmonic mean over directions.", "The distance to the next band is the least at one k-point, among the states within 0.1 eV of the edge.", "Values are capped at 50 mₑ. A heavier mass is only rough, and the interpolation's noise can make it far too light.", "The remaining notes are on the crystal's structure and ground state.", "The gap in r²SCAN+rVV10 is typically 20 to 30% too narrow, by our tests."], "values": {"electron_mass_mₑ": 0.69, "electron_masses_by_direction_mₑ": {"in the ab plane": 0.65, "along c": 0.77}, "electron_density_of_states_mass_mₑ": 0.68, "effective_density_of_conduction_states_at_300_K_per_cm3": 1.4e+19, "conduction_bottom_at": "Γ", "distance_to_the_next_conduction_band_eV": 2.75, "hole_mass_mₑ": 4.0, "hole_masses_by_direction_mₑ": {"in the ab plane": 2.6, "along c": "over 50"}, "hole_density_of_states_mass_mₑ": 16, "effective_density_of_valence_states_at_300_K_per_cm3": 1.6e+21, "valence_top_at": "L", "distance_to_the_next_valence_band_eV": 0.03}, "structure": {"cell": {"a": 5.129, "c": 6.888}, "sites": [["Cd", "1a", 0, 0, 0], ["S", "2d", "1/3", "2/3", 0.2423], ["O", "6g", 0.0651, 0.3865, 0.1927], ["F", "2d", "1/3", "2/3", 0.4685]], "relaxed_in": "r²SCAN+rVV10", "starting_structure": "a calculated one from the Alexandria database"}, "ground_state": {"method": "r²SCAN+rVV10", "program": "dft", "energy_above_hull_meV_per_atom": 0, "magnetic_order": "none"}, "notes_on_the_results": {"notes": ["Holes, whose edge lies at L: 2.65 mₑ in the ab plane and 760 along c, with a harmonic mean of 3.97. Their density-of-states mass, with all bands and valleys, is 15.9 mₑ. At the edge's own wavevector, the next band lies 0.41 eV lower. Among the states within 0.1 eV of the edge, that vertical distance falls to about 0.03 eV."]}, "run_times": {"this_property": ["r²SCAN+rVV10 single point with band energies, 2 runs (11 atoms, 72 k-points): 6 s (bands at 1 k-point) and 10 s (bands at 68 k-points) on 4 vCPUs (AMD EPYC).", "r²SCAN+rVV10 single point with band energies, 4 runs (11 atoms, 72 k-points): from 8 s (bands at 296 k-points) to 9 s (bands at 320 k-points) on 16 vCPUs (AMD EPYC), summing to 33 s.", "BoltzTraP2, band interpolation and Boltzmann transport (11 atoms, 3 bands, 592 irreducible k-points): 7 s on 4 vCPUs (Intel Xeon).", "Together these used 10 vCPU-minutes."]}}